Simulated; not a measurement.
{"formula": "BaFeBr4", "space_group": "I4_122", "property": "band gap", "method": {"name": "HSE06, without phonons or spin–orbit coupling", "program": "dft", "known_error": "In our tests on 44 magnetic insulators of 3d metals, HSE06 missed the measured gap, mostly an edge of absorption, by 0.7 eV on average, and was usually too wide."}, "notes": ["HSE06's band edges were sought on its k-mesh, at points where the ground state's bands lie at or near their edges, and where its own levels pointed to a narrower gap. So a place that symmetry doesn't fix is usually taken from those bands, and is only rough.", "Excitations within a partly filled d shell can absorb light far below this gap.", "Coordinates of k are in the reciprocal axes of the conventional cell.", "The remaining notes are on the crystal's structure and ground state.", "r²SCAN+U+rVV10 can choose the wrong magnetic order, or give one to a crystal that really has none.", "With a U, an order of the d orbitals can distort a crystal far more than it really does."], "structure": {"cell": {"a": 10.152, "c": 8.696}, "sites": [["Ba", "4a", 0, 0, 0], ["Fe", "4b", 0, 0, 0.5], ["Br", "16g", 0.0063, 0.1853, 0.3199]], "relaxed_in": "r²SCAN+U+rVV10 (U = 2.5 eV on Fe)", "starting_structure": "a calculated one from the Alexandria database"}, "values": {"band_gap_eV": 3.54, "gap_type": "indirect", "valence_top_at": "near k = (0.49, 0.49, 0.44)", "conduction_bottom_at": "Γ", "least_direct_gap_eV": 3.61, "least_direct_gap_at": "near k = (0.49, 0.49, 0.44)", "sizes_of_the_largest_moments_within_atomic_spheres_μB": {"Fe": 3.55}}, "ground_state": {"method": "r²SCAN+U+rVV10", "program": "dft", "energy_above_hull_meV_per_atom": 90, "band_gap_eV": 2.88, "magnetic_order": "antiferromagnetic"}, "notes_on_the_results": {"notes": ["The remaining notes are on the crystal's structure and ground state.", "The crystal's relaxation began in space group I4_1/amd with 12 atoms in the primitive cell, and didn't keep that symmetry."]}, "run_times": {"this_property": ["HSE06 single point with band energies (12 atoms, 3×3×3 k-mesh, bands at 4 k-points, spin-polarised): 46 s on 16 vCPUs (AMD EPYC)."]}}